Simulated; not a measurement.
{"formula": "C26H36Al2Cl6N2", "space_group": "P-1", "property": "band gap", "method": {"name": "HSE06, without phonons or spin–orbit coupling, but for the values that name the coupling", "program": "dft", "known_error": ""}, "notes": ["Coordinates of k are in the reciprocal axes of the conventional cell."], "structure": {"cell": {"a": 8.235, "b": 9.214, "c": 10.799, "alpha": 80.97, "beta": 78.59, "gamma": 65.95}, "sites": [["N", "2i", 0.1136, 0.0456, 0.349], ["H", "2i", 0.0546, 0.3755, 0.6755], ["H", "2i", 0.0375, 0.297, 0.5431], ["H", "2i", 0.0133, 0.6741, 0.7106], ["H", "2i", 0.0717, 0.5687, 0.934], ["H", "2i", 0.0828, 0.2138, 0.8817], ["H", "2i", 0.134, 0.5232, 0.4048], ["H", "2i", 0.1743, 0.0122, 0.5284], ["H", "2i", 0.1623, 0.4213, 0.8245], ["H", "2i", 0.1916, 0.6026, 0.1197], ["H", "2i", 0.2306, 0.7512, 0.3395], ["H", "2i", 0.3053, 0.4884, 0.8768], ["H", "2i", 0.2677, 0.6948, 0.547], ["H", "2i", 0.3, 0.9619, 0.9638], ["H", "2i", 0.2977, 0.494, 0.5959], ["H", "2i", 0.3307, 0.7064, 0.8977], ["H", "2i", 0.358, 0.516, 0.219], ["H", "2i", 0.3488, 0.6896, 0.1177], ["H", "2i", 0.4194, 0.5831, 0.6533], ["Al", "2i", 0.3413, 0.0726, 0.2724], ["C", "2i", -0.0013, 0.0404, 0.2658], ["C", "2i", 0.0162, 0.8921, 0.2334], ["C", "2i", 0.0404, 0.6408, 0.3732], ["C", "2i", 0.0798, 0.0149, 0.4696], ["C", "2i", 0.093, 0.103, 0.8521], ["C", "2i", 0.122, 0.813, 0.7815], ["C", "2i", 0.1401, 0.6565, 0.7409], ["C", "2i", 0.1438, 0.7318, 0.285], ["C", "2i", 0.1714, 0.5268, 0.8508], ["C", "2i", 0.2157, 0.9606, 0.899], ["C", "2i", 0.2315, 0.817, 0.8626], ["C", "2i", 0.2678, 0.6298, 0.1783], ["C", "2i", 0.2895, 0.6041, 0.6275], ["Cl", "2i", 0.3017, 0.2061, 0.095], ["Cl", "2i", 0.3892, 0.1907, 0.406], ["Cl", "2i", 0.4823, 0.1695, 0.7364]], "relaxed_in": "r²SCAN+rVV10", "starting_structure": "a measured one from the Crystallography Open Database"}, "values": {"band_gap_eV": 1.91, "gap_type": "indirect, but nearly direct", "valence_top_at": "zone-boundary point k = (0, 0.5, 0)", "conduction_bottom_at": "zone-boundary point k = (0.5, 0.5, 0)", "least_direct_gap_eV": 1.93, "least_direct_gap_at": "zone-boundary point k = (0, 0.5, 0)", "band_gap_with_spin_orbit_eV": 1.91}, "ground_state": {"method": "r²SCAN+rVV10", "program": "dft", "energy_above_hull_meV_per_atom": 120, "band_gap_eV": 1.13, "magnetic_order": "none"}, "notes_on_the_results": {"notes": ["Spin–orbit coupling doesn't change the gap in r²SCAN on this structure, and so is taken not to change HSE06's.", "The remaining notes are on the crystal's structure and ground state.", "Its volume ends 6% smaller than in the measured structure from which it began. The calculation leaves out thermal and zero-point expansion."]}, "run_times": {"this_property": ["HSE06 single point with band energies (72 atoms, 12 k-points, bands at 6 k-points): 41 s on 32 vCPUs (Intel Xeon).", "r²SCAN single point, 2 runs (72 atoms): 17 s (60 k-points) and 18 s (18 k-points) on 16 vCPUs.", "r²SCAN single point with band energies, 2 runs (72 atoms, 18 k-points): 16 s (bands at 29 k-points) and 26 s (bands at 69 k-points) on 16 vCPUs (AMD EPYC).", "r²SCAN+SOC single point with band energies (72 atoms, 18 k-points, with a search for the band edges over many further k-points): 31 s on 16 vCPUs (AMD EPYC).", "Together these used 51 vCPU-minutes.", "Of these, the runs added for a study of the band edges with spin–orbit coupling (methods run: r²SCAN, r²SCAN+SOC) used 29 vCPU-minutes.", "A calculation may also rest on runs that weren't added for it."]}}